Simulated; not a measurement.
{"material": "amorphous SiO₂/largely crystalline HfO₂ with an oxide layer of 75% Ti and 25% Bi", "family": "dipole layers between amorphous silica and largely crystalline hafnia", "design": {"dopant": "Ti", "codopant": "Bi", "share": 25}, "added_cations_1e14_per_cm2": {"Bi": 1.81, "Ti": 5.44}, "method": "Learned potentials made this structure. NEP89 quenched the two films, and PET-MAD relaxed them, and then, with every mass set to 25 u, melted the middle of the stack at 5000 K, held it at 3200 K for 4.5 ps, cooled it to 1400 K in 9 ps and then to 100 K, and relaxed it. r²SCAN at 500 eV (PAW, Γ point, dipole correction) then relaxed it for up to 12 steps, towards 0.12 eV/Å. Atoms tagged 0 stayed where the potentials put them, and those tagged 2 moved as one body. The undoped stacks' and crystalline oxides' values were calculated beforehand in the DFT code, with the same PAW files. A threshold shift is the vacuum step of a blank, which is the same stack with a layer of HfO₂, less this stack's.", "check_against_measurements": "This method missed its check: for six elements, differences between mean shifts were 0.32 V off, where 0.25 was allowed and predicting no change gives 0.44. That supports a large change's direction, and not its size. The other quantities are unchecked. No measured shift was compared for Bi. Measured with Ti alone, in other stacks: about +0.25 V for 1 nm of its oxide (Maeng et al., Applied Physics Letters 96, 082905, 2010).", "limits": "There is no silicon channel, gate metal or fixed charge, and the layer was put at the interface by hand. The potentials have no explicit long-range electrostatics. PET-MAD's energies favour large dipoles more than r²SCAN's do, so it probably exaggerates differences between layers. The slab's free faces can set its gap. The melt's height is fixed by an assumed volume for each oxide, which the added thickness mostly repeats.", "note": "This is one small glass. Its step scatters from glass to glass by 0.6 to 1.2 V, depending on the layer, so only the mean of many is a prediction. A state's shares are as the DFT code divides it among the atoms, and another division would give other shares.", "zero_of_the_shifts": "The blank only adds HfO₂ to HfO₂, which should shift nothing, yet its vacuum step lies 0.26 ± 0.05 V from that of the stack with no layer, for an unknown cause. So the zero of these shifts is unsure by about that much, and those from the blank were mostly more negative than the measured ones.", "threshold_shift_of_all_cells_V": {"mean": -0.28, "standard_error": 0.057, "cells": 126, "mean_from_the_stack_with_no_layer": -0.018}, "r2SCAN": {"vacuum_step_hafnia_less_silica_eV": -0.984, "slab_gap_eV": 3.069, "highest_filled_state_shares": {"O": 0.95, "Si": 0.0, "Hf": 0.04, "Bi": 0.0, "Ti": 0.0}, "lowest_empty_state_shares": {"O": 0.21, "Si": 0.01, "Hf": 0.02, "Bi": 0.05, "Ti": 0.72}, "threshold_shift_V": 0.015, "largest_force_left_eV_per_angstrom": 0.116, "dopants": {"Bi": {"effective_coordination_number": 3.28, "oxygen_bond_angstrom": 2.184, "share_of_its_oxygens_on_Si": 0.14, "share_of_its_oxygens_on_Hf": 0.86}, "Ti": {"effective_coordination_number": 4.65, "oxygen_bond_angstrom": 1.897, "share_of_its_oxygens_on_Si": 0.27, "share_of_its_oxygens_on_Hf": 0.59}}, "Si_O_Si_bridges": 44, "oxygens_on_one_Si": 8, "O_O_bonds": 0}, "structure_from_the_learned_potentials": {"cell_angstrom": [10.5, 10.5, 29.0], "elements": "O O O Si O O Si O O Si Si Si O O Si Si O Si O Si O Si Si Si O O Si O Si O O O Si Si O O Si O O Si O O Si O O O O O O O O O O Si O Si Si O O Si O O O O O O O O Si O O O O Hf Hf O O O O O O O O Hf Hf O O Hf O O O Hf O O O O Hf Hf O O O O Hf O Hf O O O Hf O Hf Hf O O O O O Hf Hf Hf O O O Hf Hf O O Hf O Hf O O O Hf O Hf O O O O Hf O Hf O O O O O O Bi Ti O Bi Ti O O Ti O O O O Ti O O Ti O Ti", "tags": "01101111001111000100001000001101110101111011110100001100111001111000101021211221222121121211111111222211122221221211122112212211122222112112221111111111111111111111111", "positions_angstrom": [[9.99, 1.163, 5.293], [5.465, 3.36, 11.363], [5.222, 6.768, 15.067], [6.334, 0.602, 7.083], [10.241, 8.246, 9.237], [7.299, 6.181, 12.749], [7.363, 2.812, 14.277], [0.609, 9.438, 11.279], [8.33, 4.993, 7.785], [7.31, 4.896, 9.05], [0.043, 1.874, 9.238], [4.11, 8.194, 9.784], [8.386, 9.585, 10.56], [0.301, 2.984, 10.413], [10.016, 8.405, 7.674], [2.273, 7.023, 6.903], [2.165, 5.665, 6.005], [8.328, 6.186, 11.505], [5.89, 4.426, 8.369], [10.462, 2.546, 6.082], [2.137, 4.033, 8.074], [7.879, 7.685, 5.86], [4.087, 4.084, 11.685], [8.198, 4.75, 6.169], [9.816, 9.944, 7.173], [5.176, 10.099, 6.531], [4.969, 8.501, 6.753], [7.59, 0.715, 6.064], [6.931, 2.749, 11.217], [9.365, 4.943, 11.624], [8.616, 7.689, 7.297], [7.659, 2.723, 12.669], [0.338, 4.434, 11.174], [9.752, 8.731, 10.685], [2.608, 6.528, 8.428], [7.652, 3.619, 10.043], [9.007, 10.452, 5.848], [3.35, 3.016, 12.715], [3.291, 4.319, 10.3], [7.799, 0.385, 9.801], [2.54, 0.677, 11.653], [3.49, 7.952, 6.308], [3.966, 7.076, 11.963], [9.326, 7.485, 11.622], [9.081, 1.288, 9.521], [4.638, 1.714, 16.361], [8.546, 9.016, 5.096], [6.209, 3.97, 14.474], [6.987, 0.029, 8.448], [0.841, 7.789, 6.952], [8.214, 6.169, 5.326], [1.482, 3.083, 5.721], [3.247, 6.918, 10.493], [2.596, 1.546, 12.993], [6.249, 7.796, 6.015], [5.566, 3.624, 6.97], [2.32, 5.158, 9.281], [7.51, 6.159, 10.064], [1.17, 0.719, 9.412], [2.477, 4.132, 6.489], [10.492, 2.224, 7.665], [6.795, 1.206, 10.75], [5.031, 8.164, 11.196], [3.0, 9.402, 9.773], [1.31, 4.619, 12.48], [5.664, 2.043, 7.283], [4.088, 3.887, 6.342], [4.992, 8.235, 8.342], [1.84, 10.266, 10.527], [6.736, 4.058, 5.922], [0.905, 5.431, 10.025], [9.41, 3.754, 5.739], [3.565, 0.429, 21.89], [6.63, 0.411, 19.622], [2.153, 5.686, 22.375], [4.914, 5.477, 19.791], [2.524, 9.074, 20.259], [8.774, 2.187, 23.855], [8.775, 9.183, 23.856], [2.382, 5.87, 20.165], [1.038, 0.436, 22.09], [6.289, 3.938, 22.09], [0.716, 9.187, 23.902], [6.413, 5.744, 18.385], [10.069, 0.436, 23.482], [10.168, 1.944, 17.067], [9.362, 9.473, 17.093], [2.154, 9.186, 22.376], [4.438, 5.54, 12.369], [8.774, 5.688, 23.857], [1.185, 2.117, 13.599], [8.868, 3.777, 19.796], [7.548, 2.213, 20.23], [1.28, 10.185, 15.948], [7.485, 5.781, 20.192], [3.028, 7.674, 13.095], [3.726, 7.435, 19.692], [9.456, 4.678, 16.372], [8.817, 7.43, 21.898], [3.524, 9.184, 23.848], [8.817, 0.431, 21.899], [0.715, 2.187, 23.903], [0.656, 8.425, 16.932], [4.998, 9.645, 19.59], [0.917, 6.046, 18.752], [6.29, 0.438, 22.09], [3.564, 3.933, 21.892], [1.036, 3.936, 22.087], [4.817, 7.436, 23.477], [9.948, 5.637, 19.958], [7.405, 9.187, 22.383], [2.152, 2.187, 22.375], [7.666, 9.21, 20.229], [5.963, 2.186, 23.903], [4.993, 7.257, 17.988], [8.139, 4.429, 17.967], [10.387, 2.639, 19.658], [4.816, 0.435, 23.476], [10.069, 3.935, 23.481], [1.246, 2.458, 18.229], [3.056, 3.674, 18.148], [1.039, 7.435, 22.089], [6.29, 7.438, 22.092], [4.07, 3.613, 19.872], [4.817, 3.936, 23.476], [5.964, 5.686, 23.904], [7.752, 7.33, 17.998], [3.973, 7.712, 16.285], [2.172, 2.426, 16.068], [7.404, 2.187, 22.382], [3.522, 2.184, 23.846], [3.524, 5.687, 23.847], [0.717, 5.685, 23.902], [10.069, 7.435, 23.481], [0.072, 7.989, 19.0], [8.782, 7.502, 19.772], [3.566, 7.432, 21.89], [4.984, 1.824, 19.702], [2.454, 2.248, 20.232], [8.814, 3.934, 21.899], [7.404, 5.687, 22.384], [5.964, 9.188, 23.903], [3.402, 0.346, 19.767], [2.46, 7.495, 17.993], [9.93, 8.207, 15.072], [6.907, 1.353, 14.872], [3.307, 0.729, 14.176], [6.812, 0.506, 17.664], [4.32, 9.66, 16.222], [9.816, 0.616, 15.598], [4.017, 3.506, 16.472], [3.257, 4.473, 15.093], [0.977, 7.07, 13.828], [8.353, 8.041, 16.238], [10.214, 6.586, 16.988], [0.476, 4.916, 14.919], [6.546, 5.768, 14.382], [8.677, 3.294, 15.08], [7.953, 6.099, 15.559], [2.053, 7.552, 15.576], [5.387, 4.409, 17.252], [2.912, 0.742, 16.005], [7.041, 9.109, 15.694], [0.546, 4.36, 17.702], [1.732, 3.834, 14.209], [2.436, 0.701, 18.047], [6.03, 0.26, 16.102]]}, "structure_after_r2SCAN": {"cell_angstrom": [10.5, 10.5, 29.0], "elements": "O O O Si O O Si O O Si Si Si O O Si Si O Si O Si O Si Si Si O O Si O Si O O O Si Si O O Si O O Si O O Si O O O O O O O O O O Si O Si Si O O Si O O O O O O O O Si O O O O Hf Hf O O O O O O O O Hf Hf O O Hf O O O Hf O O O O Hf Hf O O O O Hf O Hf O O O Hf O Hf Hf O O O O O Hf Hf Hf O O O Hf Hf O O Hf O Hf O O O Hf O Hf O O O O Hf O Hf O O O O O O Bi Ti O Bi Ti O O Ti O O O O Ti O O Ti O Ti", "tags": "01101111001111000100001000001101110101111011110100001100111001111000101021211221222121121211111111222211122221221211122112212211122222112112221111111111111111111111111", "positions_angstrom": [[9.99, 1.163, 5.293], [5.498, 3.412, 11.274], [5.321, 7.033, 14.9], [6.334, 0.602, 7.083], [10.276, 8.272, 9.229], [7.33, 6.294, 12.67], [7.464, 3.047, 14.168], [0.662, 9.477, 11.264], [8.33, 4.993, 7.785], [7.31, 4.896, 9.05], [0.037, 1.886, 9.232], [4.146, 8.276, 9.777], [8.42, 9.602, 10.557], [0.307, 2.996, 10.397], [10.016, 8.405, 7.674], [2.273, 7.023, 6.903], [2.165, 5.665, 6.005], [8.371, 6.231, 11.449], [5.89, 4.426, 8.369], [10.462, 2.546, 6.082], [2.137, 4.033, 8.074], [7.879, 7.685, 5.86], [4.153, 4.181, 11.625], [8.198, 4.75, 6.169], [9.816, 9.944, 7.173], [5.176, 10.099, 6.531], [4.969, 8.501, 6.753], [7.59, 0.715, 6.064], [6.959, 2.786, 11.161], [9.365, 4.965, 11.58], [8.616, 7.689, 7.297], [7.732, 2.882, 12.572], [0.34, 4.456, 11.143], [9.799, 8.771, 10.67], [2.608, 6.528, 8.428], [7.698, 3.606, 9.974], [9.007, 10.452, 5.848], [3.397, 3.14, 12.659], [3.328, 4.417, 10.264], [7.806, 0.391, 9.798], [2.554, 0.8, 11.561], [3.49, 7.952, 6.308], [4.074, 7.17, 11.926], [9.39, 7.506, 11.582], [9.078, 1.299, 9.508], [4.77, 1.994, 16.149], [8.546, 9.016, 5.096], [6.259, 4.139, 14.388], [6.987, 0.029, 8.448], [0.841, 7.789, 6.952], [8.214, 6.169, 5.326], [1.482, 3.083, 5.721], [3.252, 7.056, 10.507], [2.628, 1.675, 12.892], [6.249, 7.796, 6.015], [5.566, 3.624, 6.97], [2.302, 5.163, 9.252], [7.516, 6.173, 10.036], [1.156, 0.724, 9.365], [2.477, 4.132, 6.489], [10.492, 2.224, 7.665], [6.825, 1.223, 10.766], [5.128, 8.236, 11.136], [3.059, 9.499, 9.737], [1.331, 4.661, 12.409], [5.664, 2.043, 7.283], [4.088, 3.887, 6.342], [4.992, 8.235, 8.342], [1.872, 10.325, 10.484], [6.736, 4.058, 5.922], [0.886, 5.444, 9.976], [9.41, 3.754, 5.739], [3.724, 0.822, 21.645], [6.797, 0.809, 19.404], [2.312, 6.079, 22.13], [5.058, 5.838, 19.559], [2.688, 9.458, 20.006], [8.933, 2.58, 23.609], [8.934, 9.576, 23.61], [2.525, 6.219, 19.928], [1.197, 0.829, 21.844], [6.448, 4.33, 21.845], [0.875, 9.58, 23.656], [6.55, 6.108, 18.161], [10.228, 0.828, 23.237], [10.334, 2.216, 16.839], [9.451, 9.794, 16.797], [2.313, 9.579, 22.13], [4.54, 5.628, 12.288], [8.934, 6.08, 23.612], [1.224, 2.221, 13.514], [9.06, 4.128, 19.568], [7.706, 2.612, 19.993], [1.411, 10.481, 15.759], [7.609, 6.206, 19.954], [3.198, 7.79, 13.094], [3.848, 7.795, 19.451], [9.554, 5.014, 16.195], [8.976, 7.823, 21.652], [3.683, 9.577, 23.603], [8.976, 0.824, 21.654], [0.874, 2.58, 23.658], [0.745, 8.746, 16.71], [5.17, 10.056, 19.343], [1.035, 6.388, 18.539], [6.449, 0.831, 21.844], [3.723, 4.326, 21.646], [1.195, 4.329, 21.842], [4.976, 7.829, 23.231], [10.078, 6.015, 19.753], [7.564, 9.58, 22.137], [2.311, 2.58, 22.129], [7.823, 9.601, 19.986], [6.122, 2.579, 23.658], [5.105, 7.608, 17.756], [8.249, 4.763, 17.774], [10.519, 2.912, 19.458], [4.976, 0.828, 23.23], [10.228, 4.328, 23.236], [1.363, 2.78, 18.019], [3.174, 4.018, 17.881], [1.198, 7.828, 21.844], [6.449, 7.83, 21.846], [4.192, 3.995, 19.614], [4.976, 4.329, 23.231], [6.123, 6.078, 23.659], [7.87, 7.697, 17.763], [4.049, 8.0, 16.067], [2.314, 2.735, 15.808], [7.563, 2.58, 22.136], [3.681, 2.577, 23.6], [3.683, 6.08, 23.601], [0.876, 6.078, 23.656], [10.228, 7.828, 23.236], [0.196, 8.341, 18.754], [8.901, 7.886, 19.537], [3.725, 7.825, 21.645], [5.139, 2.233, 19.452], [2.598, 2.625, 19.986], [8.973, 4.327, 21.654], [7.563, 6.08, 22.138], [6.123, 9.581, 23.658], [3.574, 0.727, 19.542], [2.574, 7.823, 17.78], [10.03, 8.455, 14.829], [7.082, 1.575, 14.748], [3.424, 0.87, 14.022], [6.988, 0.828, 17.453], [4.411, 9.944, 16.065], [9.99, 0.946, 15.313], [4.178, 3.806, 16.246], [3.383, 4.774, 14.887], [1.083, 7.247, 13.666], [8.449, 8.359, 16.0], [10.308, 6.89, 16.785], [0.639, 5.175, 14.81], [6.607, 5.95, 14.308], [8.788, 3.599, 14.904], [8.027, 6.366, 15.419], [2.111, 7.816, 15.405], [5.511, 4.752, 17.044], [3.073, 0.993, 15.844], [7.089, 9.378, 15.469], [0.616, 4.674, 17.556], [1.846, 3.979, 14.174], [2.6, 1.063, 17.818], [6.158, 0.511, 15.938]]}, "run_times": ["melt and quench of 2 cells with the learned potential PET-MAD, 64 runs (167 atoms): 2,158 to 6,281 s each on 4 vCPUs (AMD EPYC, Intel Xeon).", "r²SCAN relaxation, 128 runs (167 atoms): 103 to 1,185 s each on 16 vCPUs (AMD EPYC, Intel Xeon).", "HSE06 single point, 4 runs (167 atoms): 488 to 725 s each on 16 vCPUs (AMD EPYC, Intel Xeon)."]}